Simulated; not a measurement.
{"formula": "Ca4MnO5", "space_group": "I4/m", "property": "Bader charges", "method": {"name": "r²SCAN+U (U = 1.7 eV on Mn), with Bader's analysis of the density", "program": "our DFT code", "known_error": "In our tests on over 100 crystals, our DFT code's and VASP's mean charges of an element differed by 0.01 e in the median, and by about 0.3 e at most, in perchlorates, where our DFT code's match a calculation with all the electrons."}, "notes": ["A Bader charge is not an oxidation state: in a salt it's usually smaller, and in an alloy it also counts how the atoms share the space.", "Our own script averages the atoms' charges, and gives any maximum of the density on a bond between two like atoms of a non-metal or metalloid to those atoms.", "The remaining notes are on the crystal's structure and ground state.", "In our tests on oxides of divalent Mn or Ni, the gap in r²SCAN with a U was mostly too narrow, by up to 1.8 eV.", "r²SCAN+U can choose the wrong magnetic order, or give one to a crystal that really has none."], "values": {"mean_charges_e": {"Ca": 1.52, "Mn": 1.44, "O": -1.51}, "mean_basin_volumes_Å3": {"Ca": 11.3, "Mn": 11.1, "O": 15.1}}, "structure": {"cell": {"a": 7.456, "c": 4.746}, "sites": [["Ca", "8h", 0.2027, 0.3994, 0], ["Mn", "2a", 0, 0, 0], ["O", "2b", 0, 0, 0.5], ["O", "8h", 0.0959, 0.7076, 0]], "relaxed_in": "r²SCAN+U (U = 1.7 eV on Mn)", "starting_structure": "a calculated one from the Alexandria database"}, "ground_state": {"method": "r²SCAN+U", "program": "our DFT code", "energy_above_hull_meV_per_atom": 16, "magnetic_order": "antiferromagnetic"}, "run_times": {"this_property": ["Our DFT code, r²SCAN+U single point with Bader charges (40 atoms, 96 k-points, spin-polarised): 38 s on 16 vCPUs (AMD EPYC)."]}}